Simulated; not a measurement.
{"formula": "Sr2Ni3IrAs4", "space_group": "P-4m2", "property": "Mössbauer parameters", "of": {"nucleus": "193Ir"}, "method": {"name": "r²SCAN", "program": "dft", "known_error": "These runs use the DFT code's usual PAW data, as the ground state did."}, "notes": ["The hyperfine field rests on the calculated magnetic order, leaves out its orbital and dipolar parts, which can be as large, and isn't given as a value. It has hardly been tested at this nucleus, and may be several times off.", "Spin–orbit coupling is left out, which can move the gradients at and beside Ir. In our tests it moved some heavy elements' by next to nothing, and Bi's in Bi₂Se₃ by over half.", "The gradients are those of the magnetic state, whose order, uneven filling of the orbitals or slight distortion can give a site a gradient or an asymmetry that the structure's symmetry forbids.", "The gradient at Ir depends on how its open d shell is filled, which spin–orbit coupling, left out here, can change. In our tests on four salts of Fe with nearly degenerate d orbitals, the splittings were mostly 1.6 to 3 times too large.", "The remaining notes are on the crystal's structure and ground state.", "r²SCAN can give a metal moments that are too large, or that the real one lacks, and can choose the wrong order."], "caution": "The crystal's structure or ground state is in some doubt; see the notes after the results.", "structure": {"cell": {"a": 4.22, "c": 9.845}, "sites": [["Sr", "2g", 0, 0.5, 0.2562], ["Ni", "1a", 0, 0, 0], ["Ni", "2g", 0, 0.5, 0.6144], ["Ir", "1b", 0.5, 0.5, 0], ["As", "1c", 0.5, 0.5, 0.5], ["As", "1d", 0, 0, 0.5], ["As", "2g", 0, 0.5, 0.8626]], "relaxed_in": "r²SCAN", "starting_structure": "a calculated one from the Alexandria database"}, "values": {"sites": {"Ir": {"isomer_shift_mm_per_s": -0.72, "quadrupole_splitting_mm_per_s": -1.27, "Vzz_1e21_V_per_m2": -8.25, "asymmetry": 0, "Vzz_axis": "along c", "contact_hyperfine_field_T": null}}}, "ground_state": {"method": "r²SCAN", "program": "dft", "energy_above_hull_meV_per_atom": 54, "magnetic_order": "antiferromagnetic", "kind_of_order_is_decided_in_this_method": false}, "notes_on_the_results": {"notes": ["The parameters are for atoms at rest. Velocities are for the γ ray of 73 keV. The splitting has the sign of eQVzz, for the ground level's tabulated quadrupole moment Q of +751 mb (Stone, IAEA, INDC(NDS)-0833, 2021).", "At Ir the calculation gives a contact hyperfine field of size 21.0 T.", "By Löwdin's projections in the DFT code, Ir's d orbitals hold 8.12 electrons, and dxy + dx²−y² − (dxz + dyz)/2 − dz² is −0.13, with z along the axis of Vzz. These counts move charge from anions to cations, so they compare only between sites with like neighbours, and to about 0.03 electron. A positive imbalance makes Vzz more positive, but uneven p orbitals, which aren't counted, often outweigh it.", "The isomer shift is against Ir metal, from the density at the nucleus by a straight line that is fitted to the measured shifts of 7 sites. So few sites make the known error itself unsure, and five of them are complex ions, which we calculated in salts of our own choice.", "The remaining notes are on the crystal's structure and ground state.", "The magnetic order is undecided, since the lowest states are too close to rank with confidence."]}, "run_times": {"this_property": ["r²SCAN single point with electric field gradients (20 atoms, 576 k-points, spin-polarised): 1.9 min on 16 vCPUs (Intel Xeon).", "r²SCAN single point with electric field gradients on a coarser k-mesh as a check (20 atoms, 288 k-points, spin-polarised): 10 min on 4 vCPUs (Intel Xeon).", "r²SCAN single point (20 atoms, 288 k-points, spin-polarised): 95 s on 16 vCPUs (AMD EPYC).", "Together these used 97 vCPU-minutes."]}}